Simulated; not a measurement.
{"material": "amorphous SiO₂/largely crystalline HfO₂ with an oxide layer of 50% Dy and 50% Gd", "family": "dipole layers between amorphous silica and largely crystalline hafnia", "design": {"dopant": "Dy", "codopant": "Gd", "share": 50}, "added_cations_1e14_per_cm2": {"Dy": 3.63, "Gd": 3.63}, "method": "Learned potentials made this structure. NEP89 quenched the two films, and PET-MAD relaxed them, and then, with every mass set to 25 u, melted the middle of the stack at 5000 K, held it at 3200 K for 4.5 ps, cooled it to 1400 K in 9 ps and then to 100 K, and relaxed it. r²SCAN in VASP at 420 eV (PAW, Γ point, dipole correction) then relaxed it for up to 12 steps, towards 0.12 eV/Å. Atoms tagged 0 stayed where the potentials put them, and those tagged 2 moved as one body. A threshold shift is the vacuum step of a blank, which is the same stack with a layer of HfO₂, less this stack's. The learned potential is poor for open 4f shells, so it melted Y in place of Dy, and only the DFT relaxation tells the two apart. There Dy is trivalent, with its 4f electrons held in the core, so their levels are left out of the gap. The learned potential is poor for open 4f shells, so it melted Y in place of Gd, and only the DFT relaxation tells the two apart. There Gd is trivalent, with its 4f electrons held in the core, so their levels are left out of the gap. Our DFT code has no PAW file of Eu, Gd or Yb with 4f in the core, so VASP calculated these cells. The undoped ones are our DFT code's.", "check_against_measurements": "This method missed its check: for six elements, differences between mean shifts were 0.32 V off, where 0.25 was allowed and predicting no change gives 0.44. That supports a large change's direction, and not its size. The other quantities are unchecked. Measured with Dy alone, in other stacks: about −0.25 V from a 1 nm cap, of which an unknown share reached the interface (Van Elshocht et al., Journal of Vacuum Science and Technology B 27, 209, 2009). Measured with Gd alone, in other stacks: about −0.35 V from a cap of unknown dose, though +0.11 V without the gate's silicon overlayer (Caraveo-Frescas et al., Applied Physics Letters, 2012).", "limits": "There is no silicon channel, gate metal or fixed charge, and the layer was put at the interface by hand. The potentials have no explicit long-range electrostatics. PET-MAD's energies favour large dipoles more than r²SCAN's do, so it probably exaggerates differences between layers. The slab's free faces can set its gap. The melt's height is fixed by an assumed volume for each oxide, which the added thickness mostly repeats.", "note": "This is one small glass. Its step scatters from glass to glass by 0.6 to 1.2 V, depending on the layer, so only the mean of many is a prediction. A state's shares are of its weight inside VASP's PAW spheres, and another division would give other shares.", "caution": "Some of these results are doubtful; see the notes after them.", "zero_of_the_shifts": "The blank only adds HfO₂ to HfO₂, which should shift nothing, yet its vacuum step lies 0.26 ± 0.05 V from that of the stack with no layer, for an unknown cause. So the zero of these shifts is unsure by about that much, and those from the blank were mostly more negative than the measured ones.", "threshold_shift_of_all_cells_V": {"mean": -0.397, "standard_error": 0.07, "cells": 128, "mean_from_the_stack_with_no_layer": -0.133}, "r2SCAN": {"vacuum_step_hafnia_less_silica_eV": -0.559, "slab_gap_eV": 4.171, "highest_filled_state_shares": {"O": 0.89, "Si": 0.0, "Hf": 0.01, "Dy": 0.09, "Gd": 0.02}, "lowest_empty_state_shares": {"O": 0.44, "Si": 0.21, "Hf": 0.18, "Dy": 0.03, "Gd": 0.15}, "threshold_shift_V": -0.671, "largest_force_left_eV_per_angstrom": 0.761, "dopants": {"Dy": {"effective_coordination_number": 4.69, "oxygen_bond_angstrom": 2.231, "share_of_its_oxygens_on_Si": 0.62, "share_of_its_oxygens_on_Hf": 0.19}, "Gd": {"effective_coordination_number": 4.64, "oxygen_bond_angstrom": 2.274, "share_of_its_oxygens_on_Si": 0.44, "share_of_its_oxygens_on_Hf": 0.39}}, "Si_O_Si_bridges": 39, "oxygens_on_one_Si": 17, "O_O_bonds": 0}, "structure_from_the_learned_potentials": {"cell_angstrom": [10.5, 10.5, 29.0], "elements": "O Si O O Si Si O O O O O Si O Si O Si O O Si O O O O Si Si O Si O Si O Si O O O Si Si O O Si O O O Si O Si O Si Si Si O O O Si Si O O O Si O O O O O O O Si O O O O O O O O O Hf Hf O O O O O O O O Hf O O O O O O O Hf O O O O O O Hf Hf O O O O Hf O Hf Hf O O O Hf Hf O O O O Hf O O O Hf O Hf O O O Hf Hf Hf O Hf O Hf O Hf Hf Hf Hf O O Hf O Dy O Gd Gd O Dy Dy O Gd O Gd O O O O O O O Dy", "tags": "10000011001001100010110110111100101010111001000100110000111000100000101021221112222212211222121221111221111112211112122111212222222222111122111111111111111111111111", "positions_angstrom": [[8.318, 9.458, 9.446], [5.124, 1.172, 6.05], [5.323, 3.706, 8.388], [8.865, 1.651, 5.753], [7.66, 2.62, 6.272], [10.136, 1.412, 6.723], [8.258, 1.432, 11.972], [3.775, 0.62, 10.209], [8.237, 4.099, 6.019], [4.528, 6.225, 8.394], [0.224, 7.037, 12.65], [8.641, 9.618, 7.88], [7.549, 8.554, 5.028], [3.778, 8.356, 14.092], [2.229, 3.747, 12.062], [0.167, 6.698, 8.414], [8.772, 8.165, 7.178], [3.753, 8.69, 8.855], [3.38, 10.227, 9.038], [9.89, 0.076, 7.601], [8.564, 3.22, 10.064], [5.084, 8.727, 13.23], [0.75, 8.021, 7.618], [0.836, 7.332, 11.197], [1.58, 9.794, 12.45], [2.434, 0.303, 7.914], [7.25, 8.739, 10.482], [8.017, 7.866, 11.557], [1.926, 4.516, 10.644], [3.234, 4.198, 9.714], [5.025, 7.752, 8.438], [9.002, 6.321, 5.209], [6.246, 1.821, 10.089], [10.246, 2.674, 7.752], [10.014, 1.796, 16.982], [6.013, 2.256, 8.585], [1.439, 8.862, 11.051], [3.163, 4.462, 6.99], [10.078, 2.834, 9.468], [1.985, 6.116, 11.092], [6.351, 9.833, 11.285], [3.552, 1.296, 5.67], [1.809, 5.321, 6.688], [0.069, 10.07, 13.015], [9.44, 5.14, 6.238], [1.423, 5.681, 8.241], [2.34, 0.419, 6.304], [7.451, 2.496, 11.07], [8.935, 7.883, 5.569], [7.305, 10.165, 7.155], [2.21, 0.781, 12.377], [6.59, 4.089, 14.846], [4.047, 4.688, 8.382], [1.264, 8.144, 6.069], [5.156, 1.198, 7.688], [0.493, 4.634, 5.968], [6.189, 7.919, 9.52], [6.062, 9.985, 12.892], [0.149, 1.618, 10.308], [9.471, 5.82, 7.715], [0.996, 1.225, 5.898], [10.416, 8.448, 5.165], [6.443, 3.256, 12.078], [2.024, 6.709, 5.822], [6.22, 2.295, 5.56], [6.49, 9.203, 6.107], [7.465, 2.416, 7.876], [5.609, 8.139, 6.962], [10.36, 7.096, 9.92], [2.268, 9.375, 5.781], [0.503, 4.12, 9.988], [5.518, 10.246, 5.372], [4.458, 4.932, 23.922], [1.686, 5.76, 17.504], [6.943, 10.181, 22.154], [8.418, 3.182, 23.541], [1.294, 6.358, 19.264], [3.758, 8.105, 18.57], [3.905, 0.272, 17.848], [1.693, 3.178, 22.155], [4.46, 8.43, 23.918], [6.94, 3.183, 22.159], [9.665, 3.19, 21.954], [4.461, 1.431, 23.919], [2.794, 3.186, 17.972], [5.828, 4.932, 22.449], [4.418, 10.184, 21.962], [5.742, 0.809, 20.108], [6.913, 6.825, 19.071], [1.693, 6.678, 22.158], [2.018, 1.426, 23.969], [9.713, 1.434, 23.907], [0.971, 2.022, 16.199], [0.579, 4.929, 22.44], [5.306, 0.914, 13.155], [7.272, 8.433, 23.97], [2.018, 4.926, 23.97], [0.46, 1.563, 20.325], [1.95, 10.068, 19.435], [7.734, 5.401, 16.91], [2.168, 1.224, 18.245], [0.582, 8.428, 22.438], [4.414, 6.684, 21.963], [5.622, 4.849, 20.358], [5.345, 8.54, 20.42], [4.927, 5.273, 17.993], [6.886, 4.74, 18.533], [5.945, 2.881, 18.426], [6.872, 1.065, 18.528], [0.583, 1.428, 22.438], [7.273, 1.431, 23.969], [9.229, 3.091, 13.828], [0.465, 4.974, 15.047], [10.279, 10.149, 19.758], [4.076, 3.591, 19.528], [2.018, 8.43, 23.969], [8.504, 1.618, 16.485], [6.942, 6.681, 22.159], [1.695, 10.179, 22.152], [1.601, 4.08, 16.457], [9.823, 6.717, 18.468], [8.362, 4.723, 19.887], [9.711, 4.934, 23.915], [9.693, 3.206, 19.857], [9.713, 8.43, 23.91], [8.419, 6.68, 23.542], [4.413, 3.187, 21.964], [9.666, 6.682, 21.953], [7.271, 4.931, 23.972], [3.164, 3.177, 23.548], [8.419, 10.18, 23.539], [5.83, 1.431, 22.447], [9.669, 10.182, 21.953], [3.165, 10.178, 23.545], [8.619, 9.024, 19.361], [8.776, 7.115, 20.001], [3.296, 1.72, 19.923], [4.791, 6.706, 19.705], [3.165, 6.678, 23.548], [5.831, 8.432, 22.447], [4.013, 10.124, 19.916], [10.183, 3.216, 17.877], [0.495, 4.855, 20.283], [4.745, 8.988, 17.03], [0.412, 8.189, 20.323], [7.282, 2.153, 14.007], [8.643, 7.228, 15.045], [7.822, 7.695, 16.995], [10.413, 1.777, 12.471], [3.703, 9.248, 15.425], [1.951, 5.566, 13.621], [8.984, 8.492, 13.337], [3.103, 5.459, 19.878], [5.039, 5.365, 15.701], [5.764, 7.432, 16.319], [4.057, 2.023, 11.835], [3.086, 4.328, 15.185], [7.382, 10.006, 13.824], [6.529, 9.847, 17.459], [2.394, 8.714, 13.337], [0.075, 0.493, 17.884], [3.727, 6.744, 14.294], [8.52, 1.536, 19.476], [8.71, 4.974, 14.982]]}, "structure_after_r2SCAN": {"cell_angstrom": [10.5, 10.5, 29.0], "elements": "O Si O O Si Si O O O O O Si O Si O Si O O Si O O O O Si Si O Si O Si O Si O O O Si Si O O Si O O O Si O Si O Si Si Si O O O Si Si O O O Si O O O O O O O Si O O O O O O O O O Hf Hf O O O O O O O O Hf O O O O O O O Hf O O O O O O Hf Hf O O O O Hf O Hf Hf O O O Hf Hf O O O O Hf O O O Hf O Hf O O O Hf Hf Hf O Hf O Hf O Hf Hf Hf Hf O O Hf O Dy O Gd Gd O Dy Dy O Gd O Gd O O O O O O O Dy", "tags": "10000011001001100010110110111100101010111001000100110000111000100000101021221112222212211222121221111221111112211112122111212222222222111122111111111111111111111111", "positions_angstrom": [[8.339, 9.435, 9.445], [5.124, 1.172, 6.05], [5.323, 3.706, 8.388], [8.865, 1.651, 5.753], [7.66, 2.62, 6.272], [10.136, 1.412, 6.723], [8.338, 1.302, 11.904], [3.765, 0.618, 10.209], [8.237, 4.099, 6.019], [4.528, 6.225, 8.394], [0.259, 6.815, 12.678], [8.641, 9.618, 7.88], [7.549, 8.554, 5.028], [3.956, 8.158, 14.201], [2.26, 3.584, 12.042], [0.167, 6.698, 8.414], [8.772, 8.165, 7.178], [3.753, 8.69, 8.855], [3.372, 10.222, 9.041], [9.89, 0.076, 7.601], [8.636, 3.127, 10.042], [5.068, 8.638, 13.132], [0.75, 8.021, 7.618], [0.911, 7.166, 11.259], [1.687, 9.545, 12.662], [2.434, 0.303, 7.914], [7.284, 8.69, 10.478], [8.048, 7.798, 11.542], [1.965, 4.406, 10.65], [3.247, 4.142, 9.688], [5.025, 7.752, 8.438], [9.002, 6.321, 5.209], [6.272, 1.821, 10.089], [10.246, 2.674, 7.752], [10.828, 1.295, 16.999], [6.013, 2.256, 8.585], [1.611, 8.658, 11.246], [3.163, 4.462, 6.99], [10.147, 2.77, 9.463], [2.07, 5.981, 11.12], [6.404, 9.798, 11.283], [3.552, 1.296, 5.67], [1.809, 5.321, 6.688], [0.15, 9.848, 13.118], [9.44, 5.14, 6.238], [1.423, 5.681, 8.241], [2.34, 0.419, 6.304], [7.538, 2.405, 11.04], [8.935, 7.883, 5.569], [7.305, 10.165, 7.155], [2.319, 0.529, 12.514], [6.959, 3.939, 14.968], [4.047, 4.688, 8.382], [1.264, 8.144, 6.069], [5.156, 1.198, 7.688], [0.493, 4.634, 5.968], [6.202, 7.91, 9.506], [6.115, 9.87, 12.894], [0.266, 1.546, 10.264], [9.471, 5.82, 7.715], [0.996, 1.225, 5.898], [10.416, 8.448, 5.165], [6.639, 3.215, 12.111], [2.024, 6.709, 5.822], [6.22, 2.295, 5.56], [6.49, 9.203, 6.107], [7.465, 2.416, 7.876], [5.609, 8.139, 6.962], [10.448, 7.069, 9.947], [2.268, 9.375, 5.781], [0.541, 4.067, 9.984], [5.518, 10.246, 5.372], [5.427, 4.394, 23.912], [2.663, 5.258, 17.406], [7.912, 9.642, 22.144], [9.387, 2.643, 23.531], [2.222, 5.819, 19.204], [4.721, 7.681, 18.601], [4.786, -0.134, 17.917], [2.662, 2.64, 22.145], [5.429, 7.892, 23.908], [7.909, 2.644, 22.148], [10.634, 2.651, 21.944], [5.43, 0.893, 23.909], [3.613, 2.704, 17.832], [6.797, 4.394, 22.439], [5.387, 9.645, 21.952], [6.654, 0.324, 20.105], [7.828, 6.31, 19.1], [2.662, 6.14, 22.148], [2.987, 0.888, 23.959], [10.682, 0.895, 23.897], [1.384, 1.678, 15.842], [1.548, 4.39, 22.43], [5.418, 0.825, 13.197], [8.241, 7.894, 23.96], [2.986, 4.387, 23.96], [1.366, 1.02, 20.293], [2.914, 9.57, 19.497], [8.684, 4.973, 16.965], [3.073, 0.799, 18.423], [1.551, 7.889, 22.428], [5.383, 6.145, 21.953], [6.542, 4.34, 20.331], [6.321, 8.021, 20.431], [5.82, 4.824, 18.019], [7.787, 4.251, 18.513], [6.789, 2.427, 18.364], [7.773, 0.658, 18.468], [1.552, 0.889, 22.427], [8.242, 0.892, 23.958], [9.404, 2.86, 13.824], [0.907, 4.643, 15.166], [11.301, 9.553, 19.741], [4.974, 3.158, 19.412], [2.987, 7.891, 23.959], [9.261, 1.057, 16.796], [7.911, 6.142, 22.149], [2.664, 9.64, 22.142], [2.154, 3.594, 16.384], [10.813, 6.114, 18.493], [9.292, 4.272, 19.858], [10.68, 4.395, 23.904], [10.588, 2.706, 19.895], [10.682, 7.891, 23.9], [9.388, 6.141, 23.532], [5.382, 2.648, 21.954], [10.634, 6.144, 21.943], [8.24, 4.392, 23.962], [4.132, 2.639, 23.538], [9.388, 9.641, 23.529], [6.799, 0.892, 22.437], [10.638, 9.643, 21.943], [4.134, 9.639, 23.535], [9.663, 8.437, 19.256], [9.739, 6.495, 19.997], [4.21, 1.346, 19.948], [5.728, 6.214, 19.722], [4.134, 6.139, 23.538], [6.8, 7.893, 22.437], [5.037, 9.603, 19.932], [11.155, 2.676, 17.925], [1.444, 4.333, 20.279], [5.476, 8.623, 16.994], [1.418, 7.63, 20.314], [7.371, 2.097, 13.907], [9.098, 6.995, 15.048], [8.539, 7.372, 17.112], [10.533, 1.556, 12.478], [4.184, 8.942, 15.568], [2.253, 5.324, 13.688], [9.045, 8.307, 13.37], [4.027, 4.983, 19.834], [5.345, 5.078, 15.811], [6.415, 7.021, 16.336], [4.001, 1.878, 11.958], [3.48, 3.916, 14.943], [7.424, 9.813, 13.842], [7.304, 9.373, 17.501], [2.466, 8.542, 13.666], [1.038, 0.042, 17.868], [3.959, 6.543, 14.38], [9.284, 1.24, 19.55], [9.158, 4.771, 14.934]]}, "notes_on_the_results": {"known_limit": "Where our DFT code holds a lanthanide's 4f shell in the core, it uses pslibrary's PAW files with an added f projector. That projector was set by agreement with VASP, so a repeat in VASP isn't wholly independent. "}, "run_times": ["melt and quench of 2 cells with the learned potential PET-MAD, 64 runs (164 atoms): 2,118 to 5,476 s each on 4 vCPUs (AMD EPYC, Intel Xeon).", "r²SCAN relaxation in VASP, 128 runs (164 atoms): 1,031 to 5,583 s each on 16 vCPUs (AMD EPYC, Intel Xeon).", "HSE06 single point in VASP, 4 runs (164 atoms): 1,487 to 2,239 s each on 16 vCPUs (AMD EPYC)."]}